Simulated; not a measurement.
{"formula": "AlOCl", "space_group": "Pmmn", "property": "relaxed structure and ground state", "method": {"name": "revPBE+D3", "program": "dft", "in_general": "The crystal is relaxed with density functional theory in a plane-wave PAW code, using revPBE+D3, with spin. That is revPBE, a GGA functional, with the D3(BJ) correction for dispersion forces. DFT starts from a learned potential's guess (PET-MAD or PET-OMat) where that lies near the starting structure, and from the starting structure too where the guess goes far. A few collinear magnetic orders are tried wherever a moment survives, and the relaxation keeps the starting symmetry unless such an order lowers it. All this is at 0 K, for perfectly ordered crystals, without zero-point energy, spin–orbit coupling or a Hubbard U."}, "values": {"volume_Å3_per_atom": 14.78, "density_g_per_cm3": 2.94, "formation_energy_eV_per_atom": -2.376, "band_gap_eV": 5.94, "least_direct_gap_eV": 6.13, "magnetic_order": "none"}, "structure": {"origin_choice": 2, "cell": {"a": 3.15, "b": 3.634, "c": 7.747}, "sites": [["Al", "2a", 0.25, 0.25, 0.1073], ["O", "2b", 0.25, 0.75, 0.0515], ["Cl", "2b", 0.25, 0.75, 0.6764]], "relaxed_in": "revPBE+D3", "starting_structure": "a calculated one from the Materials Project", "before_relaxation": {"space_group": "Pmmn", "origin_choice": 2, "cell": {"a": 3.141, "b": 3.619, "c": 7.926}, "sites": [["Al", "2a", 0.25, 0.25, 0.1036], ["O", "2b", 0.25, 0.75, 0.0486], ["Cl", "2b", 0.25, 0.75, 0.6856]]}}, "notes_on_the_results": {"notes": ["Relaxed AlOCl: space group Pmmn, 6 atoms in the primitive cell, 14.78 Å³ per atom, 2.94 g/cm³", "Neighbours: Al has 4 O (2 at 1.87 and 2 at 2.00 Å) and 2 Cl at 2.30 Å [AlO₄Cl₂ octahedron, angles 82 to 104°]. O has 4 Al (2 at 1.87 and 2 at 2.00 Å). Cl has 2 Al at 2.30 Å (86° apart). The shortest Al–Al distance is 2.92 Å.", "The strongest bonds, judged by their lengths, form layers, and the shortest contact between those is Cl–Cl at 3.64 Å.", "Formation energy: −2.376 eV per atom, from fcc Al (space group Fm-3m), O₂ molecules and Cl₂ molecules.", "Magnetism: no moments survive from a start with parallel spins.", "Band gap (revPBE+D3): 5.94 eV, indirect, from a point near k = (0.41, 0, 0.5) to Γ. The least direct gap is 6.13 eV, at Γ. Here k is in the reciprocal axes of the conventional cell."]}, "run_times": {"this_calculation": ["revPBE+D3 single point (6 atoms, 100 k-points, spin-polarised): 7 s on 4 vCPUs (Intel Xeon).", "revPBE+D3 relaxation, 2 runs (6 atoms): 13 s (100 k-points, 9 steps) and 19 s (432 k-points, 2 steps) on 4 vCPUs (Intel Xeon).", "revPBE+D3 single point with band energies, 2 runs (6 atoms, 100 k-points): 6 s (bands at 16 k-points) and 8 s (bands at 131 k-points) on 4 vCPUs (Intel Xeon).", "s-dftd3, D3 dispersion energies at several volumes (6 atoms): 2 s on 4 vCPUs (AMD EPYC).", "Together these used 3.7 vCPU-minutes."]}}